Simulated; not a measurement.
{"formula": "Sc2InSe", "space_group": "R3m", "property": "electric field gradients and quadrupole couplings", "method": {"name": "r²SCAN", "program": "dft", "known_error": "In our tests on 74 crystals, none a known magnet or with a U, 83 quadrupole couplings lay typically 10% from the measured ones, but small ones can be far off, and in four salts with nearly degenerate d orbitals Fe's Mössbauer splittings were mostly 1.6 to 3 times too large."}, "notes": ["The gradients are for atoms at rest. Vzz is the tensor's principal value of largest size. A coupling is the size of eQVzz/h, for the isotope's tabulated quadrupole moment Q (Stone, IAEA, INDC(NDS)-0833, 2021). A site's number counts its element's sites in the structure's order.", "Spin–orbit coupling is left out, which can move the gradients at and beside In. In our tests it moved some heavy elements' by next to nothing, and Bi's in Bi₂Se₃ by over half.", "The gradients are those of the magnetic state, whose order, uneven filling of the orbitals or slight distortion can give a site a gradient or an asymmetry that the structure's symmetry forbids. Where it makes a site's atoms differ, the largest is given. An NQR line leaves out the hyperfine field of that order, which would split it."], "caution": "Some of these results are doubtful; see the notes after them.", "values": {"sites": {"Sc1": {"Vzz_1e21_V_per_m2": -0.14, "asymmetry": 0.0, "isotope": "45Sc", "quadrupole_coupling_size_MHz": 0.728, "highest_NQR_line_MHz": 0.156}, "Sc2": {"Vzz_1e21_V_per_m2": -0.66, "asymmetry": 0.0, "isotope": "45Sc", "quadrupole_coupling_size_MHz": 3.52, "highest_NQR_line_MHz": 0.755}, "In": {"Vzz_1e21_V_per_m2": -24.1, "asymmetry": 0.0, "Vzz_axis": "along c", "isotope": "115In", "quadrupole_coupling_size_MHz": 449, "highest_NQR_line_MHz": 74.9}, "Se": {"Vzz_1e21_V_per_m2": 2.95, "asymmetry": 0.0}}}, "structure": {"cell": {"a": 3.644, "c": 23.542}, "sites": [["Sc", "3a", 0, 0, 0], ["Sc", "3a", 0, 0, 0.1936], ["In", "3a", 0, 0, 0.4298], ["Se", "3a", 0, 0, 0.598]], "relaxed_in": "r²SCAN", "starting_structure": "a calculated one from the Alexandria database"}, "ground_state": {"method": "r²SCAN", "program": "dft", "energy_above_hull_meV_per_atom": 111, "magnetic_order": "ferromagnetic", "kind_of_order_is_decided_in_this_method": false}, "notes_on_the_results": {"notes": ["By Löwdin's projections, In's p orbital along the axis of Vzz holds 1.11 electrons, and the two across it 0.67 each on average. These counts move charge from anions to cations, so they compare only between sites with like neighbours, and to about 0.03 electron. In our tests such counts followed large changes of a gradient, but not always those of about 10%.", "At Sc1, Sc2 and Se, a coarser mesh of k-points may change the gradient by up to a quarter, or by 0.04 × 10²¹ V/m² where it is small.", "The remaining notes are on the crystal's structure and ground state.", "The magnetic order is undecided, since the lowest states are too close to rank with confidence. DFT often gives a metal weak moments that the real one lacks, so this one's may not be real."]}, "run_times": {"this_property": ["r²SCAN single point with electric field gradients, 2 runs (4 atoms, spin-polarised): 57 s (5,324 k-points) and 4.7 min (12,500 k-points) on 16 vCPUs (Intel Xeon).", "r²SCAN single point (4 atoms, 2,700 k-points, spin-polarised): 93 s on 16 vCPUs (Intel Xeon).", "Together these used 1.9 vCPU-hours."]}}